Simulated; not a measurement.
{"formula": "Cs2SnBr6", "space_group": "Fm-3m", "property": "an insulator's gap by self-consistent GW, the same whatever the starting functional", "method": {"name": "QSGW, starting from the crystal as relaxed in r²SCAN+rVV10", "program": "VASP 6.6.1; our DFT code", "as_run": ["QSGW, by VASP on top of our DFT code's G₀W₀, on the structure that r²SCAN+rVV10 relaxed in our DFT code, without spin–orbit coupling or phonons. Starting from HSE06, the levels and orbitals are iterated in both G and the screening."], "by_quantity": ["band gap, least direct gap: QSGW"], "in_general": "Quasiparticle self-consistent GW iterates the levels and orbitals until they reproduce themselves, so it doesn't depend on the starting functional. Its screening lacks the attraction between electrons and holes and is too weak, so its gaps were 0.55 eV wider than measured ones on average over 154 crystals (Großmann and colleagues, 2025). Spin–orbit coupling and phonons, which both narrow gaps, are left out. Our DFT code calculates the first step and VASP the further cycles. Our own scripts extrapolate the first step in plane waves and k-points, add the cycles' change, corrected for their coarse mesh, and interpolate onto denser bands."}, "notes": ["QSGW, by VASP on top of our DFT code's G₀W₀, on the structure that r²SCAN+rVV10 relaxed in our DFT code, without spin–orbit coupling or phonons. Starting from HSE06, the levels and orbitals are iterated in both G and the screening."], "values": {"band_gap_by_QSGW_in_eV": 4.34, "least_direct_gap_by_QSGW_in_eV": 4.37}, "structure": {"cell": {"a": 10.778}, "sites": [["Cs", "8c", 0.25, 0.25, 0.25], ["Sn", "4a", 0, 0, 0], ["Br", "24e", 0.2434, 0, 0]], "relaxed_in": "r²SCAN+rVV10", "starting_structure": "a calculated one from the Materials Project"}, "notes_on_the_results": {"notes": ["Band gap by QSGW: 4.34 eV, indirect, from a point near k = (0.33, 0, 0) to Γ. At their nearest, the two edges' k-points lie 0.19 Å⁻¹ apart. The least direct gap is 4.37 eV, at Γ. Other k-points, in another valley or along a flat band, lie so near an edge in energy that whether the gap is direct is too close to tell. Taken at face value, the valence band is 0.05 eV lower at X than at a point near k = (0.33, 0, 0). Here k is in the reciprocal axes of the conventional cell.", "Between the two edge states HSE06 gives a gap of 2.35 eV, one step of GW from it gives 3.80 and QSGW gives 4.34.", "Spin–orbit coupling narrows r²SCAN's gap by 0.09 eV, which isn't included."], "on_the_method": {"caveats": ["The numerical error is about ±0.15 eV, its largest part from interpolating between the mesh's k-points."], "uncertainty_of_the_calculation": {"band gap": "0.15 eV"}}}, "run_times": {"this_calculation": ["Our DFT code, G₀W₀@HSE06 quasiparticle energies with their ground state, 2 runs (9 atoms, 748 bands, 100 eV screening cutoff): 61 s (2×2×2 k-mesh) and 70 s (16 k-points) on 4 vCPUs (AMD EPYC).", "Our DFT code, G₀W₀@r²SCAN quasiparticle energies with their ground state, 3 runs (9 atoms, 1 k-point): from 10 s (748 bands, 100 eV screening cutoff) to 53 s (1,577 bands, 165 eV screening cutoff) on 4 vCPUs (AMD EPYC), summing to 97 s.", "Our DFT code, G₀W₀@r²SCAN quasiparticle energies with their ground state (9 atoms, 1 k-point, 3,050 bands, 260 eV screening cutoff): 41 s on 16 vCPUs (Intel Xeon).", "Our DFT code, r²SCAN+rVV10 single point with band energies (9 atoms, 3×3×3 k-mesh, bands at 1 k-point): 5 s on 4 vCPUs (AMD EPYC).", "Our DFT code, r²SCAN single point, 2 runs (9 atoms): 5 s (5×5×5 k-mesh) and 6 s (3×3×3 k-mesh) on 4 vCPUs (AMD EPYC).", "Our DFT code, r²SCAN single point with band energies, 2 runs (9 atoms, 3×3×3 k-mesh): 4 s (bands at 2 k-points) and 7 s (bands at 20 k-points) on 4 vCPUs (AMD EPYC).", "Our DFT code, r²SCAN+SOC single point with band energies (9 atoms, 3×3×3 k-mesh, with a search for the band edges over many further k-points): 6 s on 16 vCPUs (AMD EPYC)."]}}